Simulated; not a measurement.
{"formula": "Ag2CdMnBr6", "space_group": "R3", "property": "magnetic ground state among collinear orders", "method": {"name": "r²SCAN+U+rVV10 (U = 1.7 eV on Mn)", "program": "dft", "known_error": "On oxides and halides with a U in our tests, it told rightly whether a magnet has a net moment or is an antiferromagnet in 158 of 184, missed measured ordered moments by 0.3 μB on average, and gave an order to 10 of 11 that really have none. Its competing phases and elements may have used any of our builds. Put on one zero, their energies agreed within 0.13 meV per atom in nine of ten, but about one magnetic run in fifty ended in another state."}, "notes": ["The moments are spins alone, and a site's is that within a sphere whose radius is about 0.4 of its atom's shortest bond.", "In our tests on five chlorides and bromides, the gap in r²SCAN with a U was up to 1.5 eV too narrow."], "caution": "Some of these results are doubtful; see the notes after them.", "values": {"magnetic_order": "antiferromagnetic", "kind_of_order_is_decided_in_this_method": true, "net_moment_μB_per_formula_unit": 0.0, "site_moments_μB": {"Mn": [4.55, -4.55]}, "list_of_orders": [{"order": "the ground state's order (spins opposed in 2/3 of the Mn–Mn pairs at 7.01 Å and 2/3 at 7.42 Å)", "energy_meV_per_magnetic_atom": -2.8}, {"order": "spins opposed in none of the Mn–Mn pairs at 7.01 Å and all at 7.42 Å", "energy_meV_per_magnetic_atom": -2.4}, {"order": "spins opposed in 2/3 of the Mn–Mn pairs at 7.01 Å and 1/3 at 7.42 Å", "energy_meV_per_magnetic_atom": -1.9}, {"order": "parallel spins", "energy_meV_per_magnetic_atom": 0}]}, "structure": {"cell": {"a": 7.013, "c": 18.66}, "sites": [["Ag", "3a", 0, 0, 0], ["Ag", "3a", 0, 0, 0.4976], ["Cd", "3a", 0, 0, 0.2005], ["Mn", "3a", 0, 0, 0.6993], ["Br", "9b", 0.0301, 0.337, 0.7748], ["Br", "9b", 0.0355, 0.6854, 0.2767]], "relaxed_in": "r²SCAN+U+rVV10 (U = 1.7 eV on Mn)", "starting_structure": "a calculated one from the Alexandria database"}, "ground_state": {"method": "r²SCAN+U+rVV10", "program": "dft", "energy_above_hull_meV_per_atom": 43}, "notes_on_the_results": {"notes": ["By their coarse meshes of k-points, the list's energies can be several meV off.", "Spins are opposed in 2/3 of the Mn–Mn pairs at 7.01 Å and in 2/3 at 7.42 Å. The spins form alternating (012) layers, 5.1 Å apart. With its spins parallel, the net moment is 5.00 μB per formula unit, which counts the spin outside the spheres too.", "This is the lowest state found from four collinear starts. The list's distances and energies, per Mn, are from rougher runs with fewer k-points, on the structure relaxed from parallel spins. With the full k-points, and relaxed only where that promised a gain, this state lies 2.8 meV per Mn below parallel spins. Relaxing this order promised next to no gain, so its structure is the one to which the parallel start relaxed."]}}